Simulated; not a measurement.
{"step": "SiFI* → SiI* + F*", "face": "CoSi₂(111)", "about": "Part of a network of reactions for the thermal atomic layer deposition of CoSi2 on itself. The slab was cut from the crystal at rev-vdW-DF2's lattice (a = 5.349 Å), and is 10.7 Å thick, with its lowest 50% of atoms held and Si outermost. In rev-vdW-DF2 it had the lowest surface energy of 18 endings of 9 low-index faces that aren't polar, each in its smallest cell, at chemical potentials midway between those of the film's equilibria with its two neighbouring solids. In rev-vdW-DF2's tests of this slab with Cl, CO and an adatom, a finer k-mesh than the energies' moved an energy of adsorption by up to 0.02 eV (1.6%), a wider cell (where the site was the same) by 0.01 eV (1.2%), and more held layers by 0.09 eV (7.5%), where the percentages are of those energies' mean size.", "method": "Plane-wave PAW DFT in our DFT code. rev-vdW-DF2 made the structures and vibrations, from starts that learned potentials proposed, and r²SCAN+rVV10, optB88-vdW and RPBE are single points on those structures. optB88-vdW is close kin to rev-vdW-DF2, so their agreement shows little, and RPBE has no dispersion, so it binds large fragments too weakly. A star marks what is adsorbed. Each fragment is alone in its cell on a clean face, where a film that grows is crowded and rough. Energies are electronic, with no zero-point energy unless they say so. The slab is Co36Si72, with its lowest 54 atoms held, in a cell of 1.12 nm² by 27.5 Å, with a dipole correction. Its k-mesh is 2×2 shifted for structures and 3×3 shifted for energies, which are extrapolated from a Gaussian smearing of 0.2 eV. Each energy had a search for lower electronic states. rev-vdW-DF2's also tested for a magnet, and the other methods have spin only where it found one. Wavenumbers are with the slab held still, so by the reduced mass the stretch of a bond to one of its atoms is too low, by up to about half where that atom is much the lighter. Reactants and products are each at their lowest found, and apart, from runs that aren't among those timed here. Atoms count as bonded within 1.22 times the sum of their covalent radii plus 0.1 Å, and hollows of different stacking aren't told apart.", "search": "The learned potential PET-MAD began 18 scans and 40 guesses with the bonds half made, and refined the lowest, which it also tried at 24 other places. Another learned potential climbed from 32 copies of the lowest tops. DFT tried 2 of the lowest paths, and a lower one may exist. Moves between sites and conformers are taken to be faster than the step. One calculator jumped between all these structures, which is the likely cause of any warning on its trajectory's energy.", "known_errors": ["Against 15 barriers of small molecules on Ru, Rh, Ir and NiAl, derived from measurements (three are those of functionals that match molecular beams, one of them RPBE), the mean absolute error was 0.41 eV (46% of the mean size) in rev-vdW-DF2, 0.50 (55%) in r²SCAN+rVV10, 0.35 (39%) in optB88-vdW and 0.16 (18%) in RPBE. On average rev-vdW-DF2 put the 7 from the gas 0.56 eV (77%) too low, the 5 splittings on the surface 0.29 eV (31%) too low and the 3 recombinations 0.28 eV (22%) too high. In rev-vdW-DF2, 29 differences between them of over 0.2 eV (0.87 on average) were 58% off, and 86% had the right sign. So rev-vdW-DF2 missed our pass mark (0.2 eV and 25%, with differences under 50% off and 85% right in sign). RPBE met it. Trends between faces are barely tested. No measured case had a halogen, a precursor or a large ligand, or was on Mo or a silicide.", "A random 162 steps were searched again on PET-MAD alone, about three times as hard and from another seed. In rev-vdW-DF2 its top was over 0.1 eV lower (about 14% of a typical barrier) in 24, and that much higher in 11. Only 10 of the lower ones were converged saddles that lead to the products, and those were at most 0.5 eV lower.", "As a test of the program alone, VASP made r²SCAN+rVV10 single points on the same structures for 1099 steps of smaller fragments without spin. Its barriers differed from our DFT code's by a mean 0.004 eV (0.6% of their mean size), and by at most 0.03."], "outcome": "The top is a saddle that was converged on DFT's forces, with a negative curvature along its mode. DFT relaxations from its two sides gave the structures before and after it. Those could stop at 0.05 eV/Å, so either may be a shelf and no true minimum.", "top_above_the_reactants_eV": {"rev-vdW-DF2": 0.85, "r²SCAN+rVV10": 0.94, "optB88-vdW": 0.85, "RPBE": 0.85, "range": "0.09 eV, 10% of their mean size (0.09 eV without RPBE)"}, "reaction_energy_eV": {"rev-vdW-DF2": 0.14, "r²SCAN+rVV10": -0.03, "optB88-vdW": 0.26, "RPBE": -0.04, "range": "0.30 eV, 255% of their mean size (0.29 eV without RPBE)", "signs": "differ, but only by RPBE's"}, "rates": {"about": "By transition-state theory, at kT/h over the highest in free energy of the top and the two sides, with no tunnelling, diffusion or count of equivalent paths. Where two fragments meet, a constant is per site, and is to be multiplied by both coverages. The adsorbate's atoms vibrate harmonically on a rigid slab, with imaginary modes and those under 50 cm⁻¹ raised to that, which understates the entropy of what is loosely bound.", "°C": [200, 300, 400], "forward": {"rev-vdW-DF2_zero_point_change_to_the_top_eV": -0.03, "rev-vdW-DF2_prefactor_over_the_top_at_300_°C_per_s": "4.2e+12", "log10_rate_constant_per_s": {"rev-vdW-DF2": [3.9, 5.4, 6.5], "r²SCAN+rVV10": [2.9, 4.7, 5.9], "optB88-vdW": [3.8, 5.4, 6.5], "RPBE": [3.8, 5.4, 6.5], "range": [1.0, 0.7, 0.6], "range_without_RPBE": [1.0, 0.7, 0.6]}}, "backward": {"rev-vdW-DF2_zero_point_change_to_the_top_eV": -0.02, "rev-vdW-DF2_prefactor_over_the_top_at_300_°C_per_s": "4.1e+12", "log10_rate_constant_per_s": {"rev-vdW-DF2": [5.3, 6.6, 7.5], "r²SCAN+rVV10": [2.5, 4.3, 5.5], "optB88-vdW": [6.4, 7.5, 8.3], "RPBE": [3.2, 4.9, 6.0], "range": [3.9, 3.2, 2.8], "range_without_RPBE": [3.9, 3.2, 2.8]}}}, "in_rev-vdW-DF2": {"apart": {"SiFI*": "Si to 1 Co and 1 Si", "F*": "F to 1 Si", "SiI*": "Si to 3 Co and 4 Si"}, "along_the_path": {"before": {"eV_against_the_top_on_the_structures_mesh": -0.84, "parting_F1–Si2_Å": 1.62, "bonded": "Si to 1 Co and 1 Si"}, "top": {"eV_against_the_top_on_the_structures_mesh": 0.0, "parting_F1–Si2_Å": 2.32, "bonded": "F to 1 Si; Si to 1 Co and 3 Si"}, "after": {"eV_against_the_top_on_the_structures_mesh": -0.2, "parting_F1–Si2_Å": 3.29, "bonded": "F to 1 Si; Si to 1 Co and 2 Si"}}, "at_the_top": {"bonds_to_the_slab_Å": {"F1–Si(s)": [1.72], "Si2–Co(s)": [2.14], "Si2–Si(s)": [2.36, 2.81, 2.87]}, "own_bonds_Å": {"Si2–I3": 2.44}, "bader_charge_e": -0.49, "bader_charges_e": {"F1": -0.87, "Si2": 0.75, "I3": -0.37}, "work_function_eV": {"clean": 5.15, "with_it": 4.87}, "d_band_centre_of_the_bonded_atoms_when_clean_eV": -1.26, "largest_move_of_a_slab_atom_Å": 0.18, "wavenumbers_cm-1": "133i 21 27 90 131 152 228 454 480", "structure_Å": "F1 0.00 0.00 1.77; Si2 -2.02 1.09 1.46; I3 -1.97 2.15 3.66; Si(s) 0.27 0.06 0.07; Co(s) -1.61 1.25 -0.64; Si(s) -3.66 0.01 0.12; Si(s) -1.65 3.46 -0.01"}}, "run_times": ["a search for a fragment's poses with the learned potential PET-MAD (111 atoms): 636 s on 16 vCPUs (AMD EPYC).", "a search for a step's saddles with the learned potential PET-MAD (111 atoms): 2,578 s on 16 vCPUs (Intel Xeon).", "rev-vdW-DF2 search for a saddle and its ends in our DFT code, with the learned potential PET-MAD choosing the steps (111 atoms): 721 s on 16 vCPUs (AMD EPYC).", "rev-vdW-DF2 relaxation of a slab in our DFT code (108 atoms): 32 s on 16 vCPUs (AMD EPYC).", "rev-vdW-DF2 single point on a slab in our DFT code, with a search for lower electronic states, 3 runs (108 to 111 atoms): 19 to 591 s each on 16 vCPUs (AMD EPYC).", "r²SCAN+rVV10 single point on a slab in our DFT code, with a search for lower electronic states, 2 runs (108 to 111 atoms): 115 to 620 s each on 16 vCPUs (AMD EPYC, Intel Xeon).", "optB88-vdW single point on a slab in our DFT code, with a search for lower electronic states, 2 runs (108 to 111 atoms): 45 to 53 s each on 16 vCPUs (AMD EPYC).", "RPBE single point on a slab in our DFT code, with a search for lower electronic states, 2 runs (108 to 111 atoms): 34 to 45 s each on 16 vCPUs (AMD EPYC).", "searches for saddles and their ends with a learned potential, and not DFT (111 atoms): 28 s on one shared H100.", "rev-vdW-DF2 force constants of an adsorbate by finite differences in our DFT code (111 atoms): 383 s on 16 vCPUs (AMD EPYC)."]}